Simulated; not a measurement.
{"formula": "BaCoTe2O8", "space_group": "C2/m", "property": "refractive index and optical absorption", "method": {"name": "r²SCAN+U by independent particles, moved to HSE06's gap, without excitons, local fields, phonons or spin–orbit coupling", "program": "dft", "known_error": "We have no test on magnets, and in our tests on 54 other crystals with direct gaps over 1.2 eV, it missed the refractive index measured below the gap by 3% on average."}, "notes": ["In a magnet one shift for all transitions is crude, and those within an ion's own shell, which colour many such crystals, are missing. If p, d or f levels of Te form a band edge, spin–orbit coupling mixes them, which can brighten a weak or forbidden transition, though not one that parity forbids, and can shrink the spread between polarisations.", "The onsets share the error of HSE06's gap. In our tests on 44 magnetic insulators of 3d metals, HSE06 missed the measured gap, mostly an edge of absorption, by 0.7 eV on average, and was usually too wide.", "The remaining notes are on the crystal's structure and ground state.", "In our tests on oxides, the gap in r²SCAN with a U missed measured ones by 0.5 eV on average, and was about as often too wide as too narrow.", "r²SCAN+U can choose the wrong magnetic order, or give one to a crystal that really has none."], "structure": {"cell": {"a": 8.49, "b": 5.839, "c": 7.936, "beta": 95.4}, "sites": [["Ba", "2a", 0, 0, 0], ["Co", "2c", 0, 0, 0.5], ["Te", "4i", 0.3774, 0, 0.7032], ["O", "4i", 0.236, 0, 0.5169], ["O", "4i", 0.3061, 0, 0.9127], ["O", "8j", -0.0013, 0.2431, 0.2989]], "relaxed_in": "r²SCAN+U (U = 2.3 eV on Co)", "starting_structure": "a calculated one from the Alexandria database"}, "values": {"refractive_index_at_long_wavelengths": 1.88, "electronic_permittivity": 3.52, "refractive_index_at_589_nm": 1.94, "refractive_index_at_589_nm_by_polarisation": {"at 41° from a": 1.91, "at 3° from b": 1.91, "at 47° from c": 1.99}, "birefringence_at_long_wavelengths": 0.067, "birefringence_at_589_nm": 0.084, "abbe_number": null, "onset_of_direct_absorption_at_1_per_μm_eV": 3.22, "onset_above_band_gap_eV": 0.69, "onset_of_direct_absorption_at_10_per_μm_eV": 3.97, "direct_absorption_at_589_nm_per_μm": 0, "efficiency_of_an_ideal_solar_cell_0.5_μm_thick_by_direct_absorption_percent": 3.6}, "ground_state": {"method": "r²SCAN+U", "program": "dft", "energy_above_hull_meV_per_atom": 159, "magnetic_order": "antiferromagnetic"}, "notes_on_the_results": {"notes": ["Every transition is moved up by 0.78 eV, which makes the least direct gap 2.53 eV, as in HSE06. That is also its band gap.", "The transition across r²SCAN+U's least direct gap is forbidden or nearly so: its Kane energy 2|p|²/m is under 0.01 eV. The first transition at that point whose mean Kane energy is 1 eV or more lies 1.58 eV higher.", "Direct absorption that is under 1 per μm, but can still matter in a thick piece, begins at the least direct gap of 2.53 eV.", "Some polarisation reaches 1 per μm at 3.03 eV, and at 3.55 eV all of them do, a spread of 0.53 eV. The first polarisation lies at 30° from a and the last at 18° from c, 84° apart.", "Up to 10 eV, the mean ε₂, smoothed by 0.1 eV, has peaks of 2.7 at 5.5 eV and 4.3 at 8.9 eV.", "The mean index rises by 0.0556 from 656 to 486 nm, for an Abbe number of 16.9, which doesn't count, since the crystal absorbs at or near those wavelengths.", "Sunlight (AM1.5G) offers 5.9 mA/cm² above the band gap of 2.53 eV, of which a film 500 nm thick on a mirror, with no reflection at its front, absorbs 1.8. With only the radiative loss of a perfect absorber with that gap, a film's efficiency would be 3.6%."]}, "run_times": {"this_property": ["HSE06 single point with band energies (24 atoms, 24 k-points, bands at 4 k-points, spin-polarised): 75 s on 16 vCPUs (AMD EPYC).", "r²SCAN+U single point with independent-particle optics (24 atoms, 120 k-points, 207 bands, k·p interpolation between the k-points, spin-polarised): 3.9 min on 16 vCPUs (AMD EPYC).", "r²SCAN+U single point with independent-particle optics (24 atoms, 120 k-points, 1 k-point for the optics, 56 empty bands, spin-polarised): 2.2 min on 16 vCPUs (AMD EPYC).", "Together these used 1.9 vCPU-hours."]}}